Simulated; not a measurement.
{"formula": "MnP4O12", "space_group": "C2/c", "property": "relaxed structure and formation energy", "method": {"name": "r²SCAN+U (U = 1.7 eV on Mn)", "program": "dft", "known_error": "On oxides and halides with a U in our tests, it missed measured formation enthalpies by 0.03 eV per atom and volumes by 1% on average. Its competing phases and elements may have used any of our builds. Put on one zero, their energies agreed within 0.13 meV per atom in nine of ten, but about one magnetic run in fifty ended in another state."}, "notes": ["A learned potential took the relaxation's first steps, and DFT finished it. No distortion of lower symmetry was looked for, except any that an order of spins or orbitals brings, so the crystal may be unstable against one.", "The hull is built from a list of measured and predicted phases of these elements, in the same method. Most of those were relaxed by a learned potential and then loosely by DFT, which in a few left the potential's cell as it was.", "The energies of the metals with a U, and of O₂, F₂ and Cl₂, each have a shift that is fitted to measured formation enthalpies.", "A label such as P1 counts that element's sites, in the structure's order.", "The formation energy is relative to Mn's fitted energy, black P (measured enthalpies usually start from red P or else from white P, which lies higher) and O₂'s fitted energy.", "In our tests on oxides, the gap in r²SCAN with a U missed measured ones by 0.5 eV on average, and was about as often too wide as too narrow.", "r²SCAN+U can choose the wrong magnetic order, or give one to a crystal that really has none."], "values": {"formation_energy_eV_per_atom": -2.188, "energy_above_hull_meV_per_atom": 65, "band_gap_eV": 0.82, "gap_is_direct": false, "least_direct_gap_eV": 0.84, "density_g_per_cm3": 3.08, "volume_Å3_per_atom": 11.76, "magnetic_order": "antiferromagnetic", "kind_of_order_is_decided_in_this_method": true, "net_moment_μB_per_formula_unit": 0.0, "dimensions_of_bonding": 3, "is_polar": false, "nearest_neighbours_Å": {"P–O": 1.44, "Mn–O": 1.88}, "neighbours": {"Mn": "6 O (2 at 1.88 and 4 at 1.91 Å) [MnO₆ octahedron]", "P1 and P2": "4 O at 1.44 to 1.64 Å", "O1": "1 P at 1.44 Å", "O2 and O4": "2 P at 1.57 to 1.64 Å (128 to 136° apart)", "O3, O5 and O6": "1 P at 1.50 to 1.54 Å and 1 Mn at 1.88 to 1.91 Å (P–O–Mn 129 to 147°)"}, "lowest_mixture_of_other_formulas": [{"formula": "MnP3O9", "space_group": "Pccn", "share_of_atoms": 0.765, "formation_energy_eV_per_atom": -2.347, "structure_is_from": "the Materials Project"}, {"formula": "P2O5", "space_group": "Pnma", "share_of_atoms": 0.206, "formation_energy_eV_per_atom": -2.224, "structure_is_from": "the Materials Project"}, {"formula": "O2", "share_of_atoms": 0.029}], "energy_above_that_mixture_meV_per_atom": 65}, "structure": {"cell": {"a": 11.639, "b": 8.092, "c": 9.482, "beta": 116.45}, "sites": [["Mn", "4c", 0.25, 0.25, 0], ["P", "8f", 0.0031, 0.2424, 0.4695], ["P", "8f", 0.1863, 0.0069, 0.6976], ["O", "8f", 0.0253, 0.3922, 0.4035], ["O", "8f", 0.0647, 0.1003, 0.1654], ["O", "8f", 0.0726, 0.2315, 0.9328], ["O", "8f", 0.1387, 0.1536, 0.5765], ["O", "8f", 0.2192, 0.4035, 0.8342], ["O", "8f", 0.2412, 0.0715, 0.8631]], "relaxed_in": "r²SCAN+U (U = 1.7 eV on Mn)", "before_relaxation": {"source": "a calculated one from the Alexandria database", "space_group": "P-1", "cell": {"a": 7.344, "b": 7.438, "c": 9.858, "alpha": 92.38, "beta": 110.93, "gamma": 113.55}, "sites": [["Mn", "1a", 0, 0, 0], ["Mn", "1g", 0, 0.5, 0.5], ["P", "2i", 0.0151, 0.3491, 0.816], ["P", "2i", 0.2632, 0.7504, 0.0225], ["P", "2i", 0.2827, 0.2675, 0.5395], ["P", "2i", 0.4852, 0.3066, 0.3192], ["O", "2i", 0.0398, 0.6487, 0.3468], ["O", "2i", 0.0574, 0.1729, 0.8584], ["O", "2i", 0.1019, 0.8244, 0.9311], ["O", "2i", 0.1219, 0.3405, 0.4399], ["O", "2i", 0.1797, 0.6489, 0.1471], ["O", "2i", 0.2117, 0.1025, 0.6156], ["O", "2i", 0.2227, 0.5537, 0.9166], ["O", "2i", 0.2908, 0.6889, 0.6383], ["O", "2i", 0.3245, 0.1908, 0.1675], ["O", "2i", 0.3956, 0.2157, 0.4406], ["O", "2i", 0.4865, 0.4671, 0.6607], ["O", "2i", 0.499, 0.1155, 0.9028]]}}, "notes_on_the_results": {"notes": ["The crystal's relaxation began in space group P-1 with 34 atoms in the primitive cell, and ended within 0.03 Å of the higher symmetry of space group C2/c.", "Through its 6 O, Mn shares corners with 6 P. Through its 4 O, P1 shares corners with 1 Mn and 2 P (P–O–P 128 to 136°). Through its 4 O, P2 shares corners with 2 Mn and 2 P (P–O–P 128 to 136°).", "Another structure of this formula, one from the Materials Project in space group Pbcn, lies 33 meV per atom below the crystal. That structure has a formation energy of −2.221 eV per atom and 13.3 Å³ per atom, and is listed with 68 atoms in its primitive cell. On its own mesh of k-points, that structure's gap is 2.0 eV in r²SCAN+U (a full calculation may find another magnetic order, and a gap that differs by about 1 eV).", "Occupations of the d shells' natural orbitals, out of 1 for each spin, with U = 1.7 eV on Mn: Mn, majority 0.99 × 3, 0.47, 0.42 and minority 0.31, 0.28, 0.15, 0.13, 0.11.", "The band gap is indirect, from a point near k = (0.08, 0.67, −0.01) to Γ. The least direct gap lies at Γ. Here k is in the reciprocal axes of the conventional cell."]}, "run_times": {"relaxation_and_ground_state": ["The learned potential PET-OMat, first guess at the structure, which DFT may not use (34 atoms): 19 s on 4 vCPUs (AMD EPYC).", "r²SCAN+U single point, 31 runs (spin-polarised): from 12 s (34 atoms, 48 k-points, light settings) to 67 s (68 atoms, 24 k-points, light settings) on 16 vCPUs, summing to 16 min.", "r²SCAN+U single point (34 atoms, 36 k-points, light settings): 24 s on 4 vCPUs (Intel Xeon).", "r²SCAN+U search for the lowest filling of the orbitals (34 atoms, 8 k-points, spin-polarised, light settings): 2.6 min on 4 vCPUs (Intel Xeon).", "r²SCAN+U relaxation, 4 runs (spin-polarised): from 37 s (34 atoms, 48 k-points, 7 steps) to 2.5 min (34 atoms, 100 k-points, 18 steps) on 16 vCPUs, summing to 5.8 min.", "r²SCAN+U single point with band energies, 2 runs (34 atoms, 112 k-points, spin-polarised): 64 s (bands at 196 k-points) and 82 s (bands at 39 k-points) on 16 vCPUs.", "Together these used 6.8 vCPU-hours."]}}